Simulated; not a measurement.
{"formula": "LaYZn2As2O2", "space_group": "P4mm", "property": "point defect", "of": {"defect": "O vacancy"}, "method": {"name": "HSE06 supercell at one k-point, with the atoms held where r²SCAN left them after a search in PBEsol, and corrected for its size", "program": "VASP 6.6.1, with our DFT code for the band gap and the permittivities, and pydefect 0.10.1 for the correction", "known_error": "Seven anion vacancies' levels were 0.5 eV from measured ones on average."}, "notes": ["Charges from +2 to 0 were calculated, in a supercell of 64 atoms whose images lie 11.4 Å apart. There, at one mean-value k-point, away from Γ, VASP relaxed six defect structures with PBEsol, and then, with r²SCAN, the best at each charge that the defect held. A relaxation stops, often at its first step in the second functional, once it is predicted to gain under 4 meV more in the first or 8 meV in the second, and that gain is counted. One that runs out of steps may have up to 50 meV left. The size correction (after Kumagai and Oba) uses a static permittivity of 19 to 28 by axis.", "The remaining notes are on the crystal's structure and ground state.", "The gap in r²SCAN is typically 20 to 30% too narrow, by our tests."], "caution": "Some of these results are doubtful; see the notes after them.", "structure": {"cell": {"a": 4.014, "c": 9.005}, "sites": [["La", "1a", 0, 0, 0], ["Y", "1b", 0.5, 0.5, 0.2555], ["Zn", "2c", 0.5, 0, 0.6294], ["As", "1a", 0, 0, 0.456], ["As", "1b", 0.5, 0.5, 0.8042], ["O", "2c", 0.5, 0, 0.1415]], "relaxed_in": "r²SCAN", "starting_structure": "a calculated one from the Open Quantum Materials Database"}, "values": {"host_band_gap_eV": 1.57, "stable_charges": [2, 1, 0], "further_charges_may_be_stable": true, "transition_levels": [{"charges": "+2/+1", "above_valence_band_eV": 0.48, "below_conduction_band_eV": 1.09}, {"charges": "+1/0", "above_valence_band_eV": 1.28, "below_conduction_band_eV": 0.3}]}, "ground_state": {"method": "r²SCAN", "program": "our DFT code", "energy_above_hull_meV_per_atom": 10, "magnetic_order": "none"}, "notes_on_the_results": {"notes": ["VASP then ran HSE06 on three of the defect's structures and on the perfect cell, with the atoms held. Those are the states that were stable in r²SCAN or might become so, and the hybrid hasn't tested any other charge. The valence-band top is the perfect cell's highest level, moved by r²SCAN's step from its k-point to the true top, and the gap of 1.6 eV is HSE06's by our DFT code.", "As the Fermi level rises through the gap, the defect's charge goes from +2 to +1, then 0. (+2/+1) lies 0.48 eV above the valence-band top and 1.09 eV below the conduction-band bottom. (+1/0) lies 1.28 eV above the valence-band top and 0.30 eV below the conduction-band bottom. No negative state was found to be stable in the gap.", "Counting from the valence-band top, the study from r²SCAN's energies, in the same gap, has (+2/+1) at 0.46 eV; (+1/0) at 1.30 eV. Not all of that study's levels are settled.", "At a charge of +2, its 2 nearest Y (at first 2.25 Å away) move about 0.35 Å outwards, and its 2 nearest La (at first 2.38 Å away) move about 0.15 Å outwards. At a charge of +1, with one unpaired electron and 84% of the atoms' spin on two Y and two La, its 2 nearest Y (at first 2.25 Å away) move about 0.2 Å outwards, and its 2 nearest La (at first 2.38 Å away) move about 0.05 Å outwards. At a charge of 0, its 2 nearest Y (at first 2.25 Å away) move about 0.1 Å outwards, and its 2 nearest La (at first 2.38 Å away) move about 0.05 Å outwards.", "No run was made at a negative charge, since the search stops where PBEsol shows no level of the defect's own for more electrons, so such a state isn't ruled out."]}, "run_times": {"this_property": ["Our DFT code, r²SCAN single point (8 atoms, 64 k-points): 22 s on 4 vCPUs (Intel Xeon).", "Our DFT code, HSE06 single point with band energies (8 atoms, 147 k-points, bands at 1 k-point): 1.8 min on 16 vCPUs (Intel Xeon).", "Our DFT code, r²SCAN single point with band energies (8 atoms, 128 k-points, bands at 4 k-points): 14 s on 4 vCPUs (Intel Xeon).", "Our DFT code, r²SCAN DFPT Γ-point phonons, permittivity and Born charges with their ground state (8 atoms, 144 k-points, 486-point k-mesh for the density and further k-points of its own for the field's response): 90 s on 16 vCPUs (Intel Xeon).", "pydefect, finite-size charge corrections, 8 runs: 2 to 3 s each on 4 vCPUs, summing to 21 s.", "Its runs, timed or not, include those on the perfect crystal, and the semilocal search for the defect's structures."]}}